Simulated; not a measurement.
{"formula": "Tc2P3", "space_group": "C2/m", "property": "optical response and colour of a metal", "method": {"name": "r²SCAN", "program": "dft", "known_error": "In our tests on 21 metals, its reflectance near 633 nm missed the measured one by 4 percentage points in the median, but by 19 to 28 in copper, TiN and AuAl₂, and in an earlier test by 38 in VN."}, "notes": ["The spectrum is that of independent particles, without local fields or spin–orbit coupling. The free electrons' damping isn't calculated, but taken as 0.1 eV. The transitions between bands are smeared by 0.1 eV, and their lifetimes, which would smooth peaks and dips, are left out.", "A reflectance is a flat surface's at normal incidence, and the colour is that of its mirror reflection in daylight. They and ε are means over polarisations. The film is free-standing and has that mean ε, and the sunlight is AM1.5G. The sphere is far smaller than the wavelength, and a value for a range is a mean over photon energy.", "The lowest plasmon is taken as the first energy at which ε₁ rises through zero with an ε₂ under 2, or under 5 if that zero is sharp. The strongest peak of energy loss can lie far higher. Over 8 eV ε₁ often grazes zero, so the plasmon can be many eV wide, and another zero could have counted. Its energy hasn't been tested against measurement."], "values": {"unscreened_plasma_energy_of_free_electrons_eV": 2.6, "least_unscreened_plasma_energy_over_polarisations_eV": 1.77, "polarisation_of_plasmon_and_onset": "in the direction in which the crystal conducts best", "lowest_plasmon_eV": 23.12, "interband_onset_eV": null, "reflectance_percent": {"450 nm": 43, "550 nm": 44, "633 nm": 42, "650 nm": 42}, "permittivity_at_633_nm": {"ε1": 16, "ε2": 12}, "interband_ε2": {"0.5 eV": 20, "0.75 eV": 15, "1 eV": 19, "1.25 eV": 12, "1.5 eV": 11, "2 eV": 12, "3 eV": 15, "5 eV": 19}, "colour_CIELAB": {"L*": 72, "a*": 0, "b*": 1, "C*": 1}, "sunlight_absorbed_by_an_opaque_piece_percent": 56, "daylight_through_a_10_nm_film_percent": 28, "width_of_hyperbolic_range_eV": 0.01, "absorption_of_a_small_sphere_in_water_um2_per_um3": {"400 to 700 nm": 6.7, "700 to 1350 nm": 4.2}, "mean_interband_ε2_from_800_to_2500_nm": 15}, "structure": {"cell": {"a": 12.337, "b": 3.11, "c": 9.012, "beta": 123.94}, "sites": [["Tc", "4i", 0.1337, 0, 0.3548], ["Tc", "4i", 0.2498, 0, 0.1366], ["P", "4i", 0.0896, 0, 0.8228], ["P", "4i", 0.3895, 0, 0.4604], ["P", "4i", 0.402, 0, 0.8705]], "relaxed_in": "r²SCAN", "starting_structure": "a calculated one from the Materials Project"}, "ground_state": {"method": "r²SCAN", "program": "dft", "energy_above_hull_meV_per_atom": 0, "magnetic_order": "none"}, "notes_on_the_results": {"notes": ["The DFT code found the electrons' ground state again for the spectrum, with its own PAW datasets, at the structure that an earlier build had relaxed. The spectrum's ε₁ includes, at each photon energy, the part from the empty bands above those that are summed, and from the atoms' cores where their datasets allow that.", "The free electrons' plasma energy is 2.60 eV (3.2 along b, 2.6 at 7° from c and 1.8 nearly perpendicular to the bc plane). The plasmon is given for light polarised in the direction in which the crystal conducts best. That polarisation's ε₁ first rises through zero at 0.69 eV, but with an ε₂ of 8.7 that is too damped to count as a plasmon. The lowest zero that is sharp, or has little loss, is the plasmon at 23.12 eV.", "Up to 8 eV, the mean ε₂ of the transitions between bands has a local peak of 21 at 4.6 eV. For light polarised in the direction in which the crystal conducts best, the ε₂ of the transitions between bands is already over 1 at 0.3 eV, the lowest energy that is looked at, so no onset is given. A clear window, in which it stays under 1 just above the plasmon, is looked for only where the plasmon lies under 5 eV.", "At 633 nm, depending on the polarisation, the reflectance runs from 40 to 47%, a contrast of 7 points.", "Between 0.5 and 5 eV, a small sphere of it in water absorbs with its most prominent peak at 0.68 eV, where its cross-section for each volume is 3.8 μm² per μm³ and ε is −0.69 + 8.9i for the polarisation that absorbs most. By 5 eV that cross-section has risen further, to 26. The sphere's plasmon needs ε₁ near −3.5 and a small ε₂.", "From 4.92 eV to 5.79 eV, ε₁ is negative for one polarisation and positive for another, and that is the widest of several such stretches. But to count as hyperbolic it has to be larger in size than ε₂ in both, and no such range is 0.05 eV wide. Within that stretch it comes nearest at 5.59 eV, where ε is −2.7 + 18i at 15° from c and 2.8 + 18i at 49° from a."]}, "run_times": {"this_property": ["r²SCAN single point with independent-particle optics (10 atoms, 432 k-points, 66 empty bands, k·p interpolation between 216 of the k-points): 2.5 min on 16 vCPUs (Intel Xeon)."]}}